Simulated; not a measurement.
{"formula": "MnRhZn2", "space_group": "I4/mmm", "property": "electric field gradients and quadrupole couplings", "method": {"name": "r²SCAN", "program": "dft", "known_error": "In our tests on 74 crystals, none a known magnet or with a U, 83 quadrupole couplings lay typically 10% from the measured ones, but small ones can be far off, and in four salts with nearly degenerate d orbitals Fe's Mössbauer splittings were mostly 1.6 to 3 times too large."}, "notes": ["The gradients are for atoms at rest. Vzz is the tensor's principal value of largest size. A coupling is the size of eQVzz/h, for the isotope's tabulated quadrupole moment Q (Stone, IAEA, INDC(NDS)-0833, 2021).", "The gradients are those of the magnetic state, whose order, uneven filling of the orbitals or slight distortion can give a site a gradient or an asymmetry that the structure's symmetry forbids. Where it makes a site's atoms differ, the largest is given. An NQR line leaves out the hyperfine field of that order, which would split it.", "The remaining notes are on the crystal's structure and ground state.", "r²SCAN can give a metal moments that are too large, or that the real one lacks, and can choose the wrong order."], "caution": "Some of these results are doubtful; see the notes after them.", "structure": {"cell": {"a": 3.809, "c": 7.57}, "sites": [["Mn", "2a", 0, 0, 0], ["Rh", "2b", 0, 0, 0.5], ["Zn", "4d", 0, 0.5, 0.25]], "relaxed_in": "r²SCAN", "starting_structure": "a calculated one from the Alexandria database"}, "values": {"sites": {"Mn": {"Vzz_1e21_V_per_m2": 5.56, "asymmetry": 0.0, "Vzz_axis": "along c", "isotope": "55Mn", "quadrupole_coupling_size_MHz": 44.4, "highest_NQR_line_MHz": 13.3}, "Rh": {"Vzz_1e21_V_per_m2": 1.61, "asymmetry": 0.0}, "Zn": {"Vzz_1e21_V_per_m2": -3.85, "asymmetry": 0.0, "isotope": "67Zn", "quadrupole_coupling_size_MHz": 11.4, "highest_NQR_line_MHz": 3.41}}}, "ground_state": {"method": "r²SCAN", "program": "dft", "energy_above_hull_meV_per_atom": 0, "magnetic_order": "ferromagnetic"}, "notes_on_the_results": {"notes": ["By Löwdin's projections, Mn's d orbitals hold 5.62 electrons, and dxy + dx²−y² − (dxz + dyz)/2 − dz² is +0.02, with z along the axis of Vzz. These counts move charge from anions to cations, so they compare only between sites with like neighbours, and to about 0.03 electron. A positive imbalance makes Vzz more positive, but uneven p orbitals, which aren't counted, often outweigh it.", "At Rh and Zn, a coarser mesh of k-points may change the gradient by up to a quarter, or by 0.04 × 10²¹ V/m² where it is small."]}, "run_times": {"this_property": ["r²SCAN single point with electric field gradients, 2 runs (4 atoms, spin-polarised): 37 s (7,776 k-points) and 79 s (18,000 k-points) on 16 vCPUs.", "r²SCAN single point (4 atoms, 3,888 k-points, spin-polarised): 72 s on 4 vCPUs (Intel Xeon).", "Together these used 36 vCPU-minutes."]}}